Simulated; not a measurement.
{"formula": "BaV4O9", "space_group": "P2/c", "property": "magnetic ground state among collinear orders", "method": {"name": "r²SCAN+U (U = 1 eV on V)", "program": "dft", "known_error": "On oxides and halides with a U in our tests, it told rightly whether a magnet has a net moment or is an antiferromagnet in 158 of 184, missed measured ordered moments by 0.3 μB on average, and gave an order to 10 of 11 that really have none."}, "notes": ["The moments are spins alone, and a site's is that within a sphere whose radius is about 0.4 of its atom's shortest bond.", "A label such as V1 counts that element's sites, in the structure's order.", "A U can give moments to a compound with one d electron that really has none, as it does the metal SrVO₃, and VO₂, whose ions really pair."], "caution": "Some of these results are doubtful; see the notes after them.", "values": {"magnetic_order": "antiferromagnetic", "kind_of_order_is_decided_in_this_method": true, "net_moment_μB_per_formula_unit": 0.0, "site_moments_μB": {"V1": [0.65, -0.65], "V2": [0.78, -0.78], "O2": [0.09, -0.09], "O3": [0.09, -0.09]}, "list_of_orders": [{"order": "parallel spins", "energy_meV_per_magnetic_atom": 0}, {"order": "spins opposed in none of the V1–V1 pairs at 2.87 Å, none of the V1–V2 pairs at 2.94 Å, none of the V2–V2 pairs at 2.99 Å, none at 3.01 Å, none of the V1–V2 pairs at 3.71 Å, none at 3.75 Å, all of the V1–V1 pairs at 5.22 Å and 1/3 at 5.26 Å", "energy_meV_per_magnetic_atom": 0.0}, {"order": "spins opposed in none of the V1–V1 pairs at 2.87 Å, all of the V1–V2 pairs at 2.94 Å, all of the V2–V2 pairs at 2.99 Å, none at 3.01 Å, all of the V1–V2 pairs at 3.71 Å, none at 3.75 Å, none of the V1–V1 pairs at 5.22 Å and all at 5.26 Å", "energy_meV_per_magnetic_atom": 1.0}, {"order": "the ground state's order (spins opposed in all of the V1–V1 pairs at 2.87 Å, all of the V1–V2 pairs at 2.94 Å, none of the V2–V2 pairs at 2.99 Å, all at 3.01 Å, none of the V1–V2 pairs at 3.71 Å, all at 3.75 Å, none of the V1–V1 pairs at 5.22 Å and all at 5.26 Å)", "energy_meV_per_magnetic_atom": 2.0}]}, "structure": {"cell": {"a": 7.769, "b": 4.975, "c": 9.345, "beta": 111.34}, "sites": [["Ba", "2e", 0, 0.172, 0.25], ["V", "4g", 0.3082, 0.262, 0.6537], ["V", "4g", 0.4315, 0.2489, 0.0495], ["O", "2f", 0.5, 0.4522, 0.25], ["O", "4g", 0.1092, 0.3613, 0.6532], ["O", "4g", 0.2375, 0.0855, 0.057], ["O", "4g", 0.3321, 0.4069, 0.4664], ["O", "4g", 0.418, 0.0804, 0.8545]], "relaxed_in": "r²SCAN+U (U = 1 eV on V)", "starting_structure": "a measured one from the Crystallography Open Database"}, "ground_state": {"method": "r²SCAN+U", "program": "dft", "energy_above_hull_meV_per_atom": 7}, "notes_on_the_results": {"notes": ["By their coarse meshes of k-points, the list's energies can be several meV off.", "Learned potentials relaxed some other structures of this formula and put them higher, and DFT didn't calculate them, so one may still be lower.", "Spins are opposed in all of the V1–V1 pairs at 2.87 Å and in all of the V1–V2 pairs at 2.91 Å. The pairs that O bridges at over 140° are V–O–V at 3.76 Å (141°), all opposed.", "This is the lowest state found from 63 collinear starts. The list's distances and energies, per V, are from rougher runs with fewer k-points, on the structure relaxed from parallel spins. With the two compared states relaxed and with the full k-points, this state lies 2.5 meV per V below parallel spins. The list leaves out further states, from +1.0 up.", "The electrons with a U may settle in several states, and this is the lowest that a search found in this cell."]}}